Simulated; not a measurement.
{"step": "MoO(OH)F2* + H* → MoOF2* + H2O*", "face": "Mo(110)", "about": "Part of a network of reactions for the thermal atomic layer deposition of Mo on itself. The slab was cut from the crystal at rev-vdW-DF2's lattice (a = 3.149 Å), and is 6.7 Å thick, with its lowest 50% of atoms held. In rev-vdW-DF2's tests of this slab with Cl, CO and an adatom, a finer k-mesh than the energies' moved an energy of adsorption by up to 0.03 eV (1.5%), a wider cell (where the site was the same) by 0.02 eV (0.8%), and more held layers by 0.02 eV (0.9%), where the percentages are of those energies' mean size. ", "method": "Plane-wave PAW DFT in our DFT code. rev-vdW-DF2 made the structures and vibrations, from starts that learned potentials proposed, and r²SCAN+rVV10, optB88-vdW and RPBE are single points on those structures. optB88-vdW is close kin to rev-vdW-DF2, so their agreement shows little, and RPBE has no dispersion, so it binds large fragments too weakly. A star marks what is adsorbed. Each fragment is alone in its cell on a clean face, where a film that grows is crowded and rough. Energies are electronic, with no zero-point energy unless they say so. The slab is Mo64, with its lowest 32 atoms held, in a cell of 1.12 nm² by 22.5 Å, with a dipole correction. Its k-mesh is 2×2 shifted for structures and 3×3 for energies, which are extrapolated from a Gaussian smearing of 0.2 eV. Each energy had a search for lower electronic states. rev-vdW-DF2's also tested for a magnet, and the other methods have spin only where it found one. Wavenumbers are with the slab held still, so by the reduced mass the stretch of a bond to one of its atoms is too low, by up to about half where that atom is much the lighter. Reactants and products are each at their lowest found, and apart, from runs that aren't among those timed here. Atoms count as bonded within 1.22 times the sum of their covalent radii plus 0.1 Å, and hollows of different stacking aren't told apart.", "search": "The learned potential PET-MAD began 36 scans and 80 guesses with the bonds half made, and refined the lowest, which it also tried at 24 other places. Another learned potential climbed from 32 copies of the lowest tops. DFT tried 2 of the lowest paths, and a lower one may exist. Moves between sites and conformers are taken to be faster than the step. One calculator jumped between all these structures, which is the likely cause of any warning on its trajectory's energy.", "known_errors": ["Against 15 barriers of small molecules on Ru, Rh, Ir and NiAl, derived from measurements (three are those of functionals that match molecular beams, one of them RPBE), the mean absolute error was 0.41 eV (46% of the mean size) in rev-vdW-DF2, 0.50 (55%) in r²SCAN+rVV10, 0.35 (39%) in optB88-vdW and 0.16 (18%) in RPBE. On average rev-vdW-DF2 put the 7 from the gas 0.56 eV (77%) too low, the 5 splittings on the surface 0.29 eV (31%) too low and the 3 recombinations 0.28 eV (22%) too high. In rev-vdW-DF2, 29 differences between them of over 0.2 eV (0.87 on average) were 58% off, and 86% had the right sign. So rev-vdW-DF2 missed our pass mark (0.2 eV and 25%, with differences under 50% off and 85% right in sign). RPBE met it. Trends between faces are barely tested. No measured case had a halogen, a precursor or a large ligand, or was on Mo or a silicide.", "In all 26 whole reactions that were checked against tabulated enthalpies (of metal halides, carbonyls and RuO₄), all four methods put the way from the gaseous precursor to the film too far uphill, by a mean 1.6 to 1.9 eV a molecule (47% to 57% of the mean size). Their spread doesn't show this error, and how it's shared among the steps is unknown.", "A random 162 steps were searched again on PET-MAD alone, about three times as hard and from another seed. In rev-vdW-DF2 its top was over 0.1 eV lower (about 14% of a typical barrier) in 24, and that much higher in 11. Only 10 of the lower ones were converged saddles that lead to the products, and those were at most 0.5 eV lower.", "As a test of the program alone, VASP made r²SCAN+rVV10 single points on the same structures for 1099 steps of smaller fragments without spin. Its barriers differed from our DFT code's by a mean 0.004 eV (0.6% of their mean size), and by at most 0.03."], "outcome": "The top is a saddle that was converged on DFT's forces, with a negative curvature along its mode. DFT relaxations from its two sides gave the structures before and after it. Those could stop at 0.05 eV/Å, so either may be a shelf and no true minimum. It's the highest point of a path of several stages, not all of which DFT followed.", "top_above_the_reactants_eV": {"rev-vdW-DF2": 1.74, "r²SCAN+rVV10": 1.87, "optB88-vdW": 1.77, "RPBE": 1.65, "range": "0.22 eV, 13% of their mean size (0.13 eV without RPBE)"}, "reaction_energy_eV": {"rev-vdW-DF2": 1.17, "r²SCAN+rVV10": 1.26, "optB88-vdW": 1.2, "RPBE": 0.93, "range": "0.33 eV, 29% of their mean size (0.09 eV without RPBE)", "signs": "agree"}, "rates": {"about": "By transition-state theory, at kT/h over the highest in free energy of the top and the two sides, with no tunnelling, diffusion or count of equivalent paths. Where two fragments meet, a constant is per site, and is to be multiplied by both coverages. The adsorbate's atoms vibrate harmonically on a rigid slab, with imaginary modes and those under 50 cm⁻¹ raised to that, which understates the entropy of what is loosely bound.", "°C": [200, 300, 400], "forward": {"rev-vdW-DF2_zero_point_change_to_the_top_eV": -0.1, "rev-vdW-DF2_prefactor_over_the_top_at_300_°C_per_s": "5.3e+13", "log10_rate_constant_per_s": {"rev-vdW-DF2": [-3.8, -0.7, 1.5], "r²SCAN+rVV10": [-5.2, -1.8, 0.6], "optB88-vdW": [-4.2, -1.0, 1.3], "RPBE": [-2.9, 0.1, 2.2], "range": [2.3, 1.9, 1.6], "range_without_RPBE": [1.4, 1.1, 0.9]}}, "backward": {"rev-vdW-DF2_zero_point_change_to_the_top_eV": -0.18, "rev-vdW-DF2_prefactor_over_the_top_at_300_°C_per_s": "6.1e+11", "log10_rate_constant_per_s": {"rev-vdW-DF2": [7.6, 8.4, 8.9], "r²SCAN+rVV10": [7.2, 8.0, 8.6], "optB88-vdW": [7.6, 8.3, 8.8], "RPBE": [6.0, 7.0, 7.7], "range": [1.6, 1.4, 1.2], "range_without_RPBE": [0.4, 0.4, 0.3]}}}, "in_rev-vdW-DF2": {"apart": {"MoO(OH)F2*": "Mo to 4 Mo; F to 1 Mo; O to 1 Mo; O to 3 Mo", "H*": "H to 3 Mo", "MoOF2*": "Mo to 4 Mo; F to 1 Mo; O to 3 Mo", "H2O*": "O to 1 Mo"}, "along_the_path": {"before": {"eV_against_the_top_on_the_structures_mesh": -1.03, "parting_Mo1–O4_Å": 1.91, "forming_O4–H7_Å": 2.57, "bonded": "Mo to 3 Mo; F to 1 Mo; O to 3 Mo; H to 3 Mo"}, "top": {"eV_against_the_top_on_the_structures_mesh": 0.0, "parting_Mo1–O4_Å": 2.08, "forming_O4–H7_Å": 1.32, "bonded": "Mo to 3 Mo; F to 1 Mo; O to 3 Mo; H to 1 Mo"}, "after": {"eV_against_the_top_on_the_structures_mesh": -0.39, "parting_Mo1–O4_Å": 2.21, "forming_O4–H7_Å": 0.99, "bonded": "Mo to 3 Mo; F to 1 Mo; O to 3 Mo"}}, "at_the_top": {"bonds_to_the_slab_Å": {"Mo1–Mo(s)": [2.41, 2.86, 2.88], "F3–Mo(s)": [2.22], "O6–Mo(s)": [2.06, 2.13, 2.24], "H7–Mo(s)": [2.16]}, "own_bonds_Å": {"Mo1–F2": 1.9, "Mo1–F3": 2.04, "Mo1–O4": 2.08, "O4–H5": 0.98, "Mo1–O6": 2.04}, "bader_charge_e": -1.42, "bader_charges_e": {"Mo1": 1.48, "F2": -0.64, "F3": -0.69, "O4": -1.09, "H5": 0.56, "O6": -1.13, "H7": 0.08}, "work_function_eV": {"clean": 4.84, "with_it": 4.99}, "d_band_centre_of_the_bonded_atoms_when_clean_eV": -0.21, "largest_move_of_a_slab_atom_Å": 0.16, "wavenumbers_cm-1": "1343i 57 87 112 132 156 181 194 228 253 303 350 406 443 485 541 602 685 735 1014 3545", "structure_Å": "Mo1 0.00 0.00 2.15; F2 -1.10 0.68 3.53; F3 -0.73 -1.90 2.24; O4 1.36 1.47 2.71; H5 1.05 2.07 3.42; O6 1.55 -1.06 1.36; H7 1.81 2.11 1.65; Mo(s) 1.83 0.57 0.02; Mo(s) -0.04 -2.06 0.14; Mo(s) -0.97 0.64 0.04; Mo(s) 2.80 -2.07 0.06; Mo(s) 0.90 3.14 -0.01"}}, "run_times": ["a search for a fragment's poses with the learned potential PET-MAD (70 atoms): 404 s on 16 vCPUs (AMD EPYC).", "a search for a step's saddles with the learned potential PET-MAD (71 atoms): 2,624 s on 16 vCPUs (AMD EPYC).", "rev-vdW-DF2 search for a saddle and its ends in our DFT code, with the learned potential PET-MAD choosing the steps (71 atoms): 752 s on 16 vCPUs (AMD EPYC).", "rev-vdW-DF2 relaxation of a slab in our DFT code (64 atoms): 29 s on 16 vCPUs (AMD EPYC).", "rev-vdW-DF2 single point on a slab in our DFT code, with a search for lower electronic states, 3 runs (64 to 71 atoms): 19 to 351 s each on 16 vCPUs (AMD EPYC).", "r²SCAN+rVV10 single point on a slab in our DFT code, with a search for lower electronic states, 2 runs (64 to 71 atoms): 123 to 169 s each on 16 vCPUs (AMD EPYC).", "optB88-vdW single point on a slab in our DFT code, with a search for lower electronic states, 2 runs (64 to 71 atoms): 37 to 66 s each on 16 vCPUs (AMD EPYC).", "RPBE single point on a slab in our DFT code, with a search for lower electronic states, 2 runs (64 to 71 atoms): 32 to 47 s each on 16 vCPUs (AMD EPYC).", "searches for saddles and their ends with a learned potential, and not DFT (71 atoms): 9 s on one shared H100.", "rev-vdW-DF2 force constants of an adsorbate by finite differences in our DFT code, 2 runs (71 atoms): 227 to 410 s each on 16 vCPUs (AMD EPYC)."]}